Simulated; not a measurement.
{"formula": "MgTiN2", "space_group": "R-3m", "property": "electronic permittivity and Born charges", "method": {"name": "HSE06 perturbation theory, with the ions held, on the structure from r²SCAN", "program": "dft", "known_error": "In our tests of HSE06 on 19 crystals without moments, the electronic permittivity was typically 2% from the measured one, and at worst 35% too low."}, "notes": ["The indices and the reflectance, at normal incidence, hold well below the gap and above the vibrations, and the polarisability is by Clausius and Mossotti's relation. A single permittivity is a mean over directions, and the single index and the reflectance follow from the mean electronic permittivity. The principal indices are listed lowest first, and the birefringence is their spread.", "Tensors have x along a and y in the plane of a and b, and a Born tensor is that of the atom at its site's listed position, with a row for each direction of the field."], "caution": "Some of these results are doubtful; see the notes after them.", "structure": {"cell": {"a": 3.01, "c": 14.938}, "sites": [["Mg", "3a", 0, 0, 0], ["Ti", "3b", 0, 0, 0.5], ["N", "6c", 0, 0, 0.2431]], "relaxed_in": "r²SCAN", "starting_structure": "a calculated one from the Materials Project"}, "values": {"electronic_permittivity": 8.58, "refractive_index": 2.93, "principal_refractive_indices": [2.49, 3.126, 3.126], "birefringence": 0.636, "reflectance_below_the_gap": 0.241, "electronic_polarisability_Å3_per_formula_unit": 6.68, "electronic_permittivity_tensor": [[9.77, 0, 0], [0, 9.77, 0], [0, 0, 6.2]], "born_charges_e": [{"site": "Mg", "mean": 2.3, "tensor": [[1.88, 0, 0], [0, 1.88, 0], [0, 0, 3.16]]}, {"site": "Ti", "mean": 5.46, "tensor": [[6.82, 0, 0], [0, 6.82, 0], [0, 0, 2.72]]}, {"site": "N", "mean": -3.88, "tensor": [[-4.35, 0, 0], [0, -4.35, 0], [0, 0, -2.94]]}]}, "ground_state": {"method": "r²SCAN", "program": "dft", "energy_above_hull_meV_per_atom": 0, "magnetic_order": "none"}, "notes_on_the_results": {"notes": ["Where the gap without exact exchange is narrow or closed, as it is here, HSE06's electronic permittivity can be far off.", "The structure's stability wasn't tested in HSE06. In r²SCAN a vibration at Γ is imaginary, at 51i cm⁻¹.", "The remaining notes are on the crystal's structure and ground state.", "Learned potentials relaxed some other structures of this formula and put them higher, and DFT didn't calculate them, so one may still be lower.", "At its size, the gap in r²SCAN is typically 20 to 40% too narrow, by our tests, and can be under half the real one."]}, "run_times": {"this_property": ["HSE06 single point (4 atoms, 108 k-points): 5 s on 16 vCPUs (AMD EPYC).", "HSE06 DFPT permittivity and Born charges with their ground state (4 atoms, 108 k-points, 864-point k-mesh for the field's response in a reduced basis, 48-point k-mesh for the exact exchange in that response): 2.3 min on 16 vCPUs (Intel Xeon).", "Together these used 39 vCPU-minutes."]}}